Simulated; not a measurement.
{"formula": "FePt12Sn3", "space_group": "P4/mmm", "property": "electric field gradients and quadrupole couplings", "method": {"name": "r²SCAN", "program": "dft", "known_error": "These runs use the DFT code's usual PAW data, as the ground state did."}, "notes": ["The gradients are for atoms at rest. Vzz is the tensor's principal value of largest size. A site's number counts its element's sites in the structure's order.", "Spin–orbit coupling is left out, which can move the gradients at and beside Pt and Sn. In our tests it moved some heavy elements' by next to nothing, and Bi's in Bi₂Se₃ by over half.", "The gradients are those of the magnetic state, whose order, uneven filling of the orbitals or slight distortion can give a site a gradient or an asymmetry that the structure's symmetry forbids. Where it makes a site's atoms differ, the largest is given.", "The remaining notes are on the crystal's structure and ground state.", "r²SCAN puts the magnetic metals Cr, Fe and Co too low in energy beside many of their compounds, so one that has been made can seem unstable, most of all where that element is among its competing phases.", "r²SCAN can give a metal moments that are too large, or that the real one lacks, and can choose the wrong order."], "caution": "Some of these results are doubtful; see the notes after them.", "structure": {"cell": {"a": 3.989, "c": 15.99}, "sites": [["Fe", "1a", 0, 0, 0], ["Pt", "1c", 0.5, 0.5, 0], ["Pt", "1d", 0.5, 0.5, 0.5], ["Pt", "2h", 0.5, 0.5, 0.2463], ["Pt", "4i", 0, 0.5, 0.1172], ["Pt", "4i", 0, 0.5, 0.3728], ["Sn", "1b", 0, 0, 0.5], ["Sn", "2g", 0, 0, 0.2437]], "relaxed_in": "r²SCAN", "starting_structure": "a calculated one from the Alexandria database"}, "values": {"sites": {"Fe": {"Vzz_1e21_V_per_m2": -0.48, "asymmetry": 0.13}, "Pt1": {"Vzz_1e21_V_per_m2": -6.17, "asymmetry": 0.12, "Vzz_axis": "along c"}, "Pt2": {"Vzz_1e21_V_per_m2": -16.4, "asymmetry": 0.01, "Vzz_axis": "along c"}, "Pt3": {"Vzz_1e21_V_per_m2": -16.3, "asymmetry": 0.01, "Vzz_axis": "along c"}, "Pt4": {"Vzz_1e21_V_per_m2": -10.8, "asymmetry": 0.04, "Vzz_axis": "at right angles to c"}, "Pt5": {"Vzz_1e21_V_per_m2": -16.7, "asymmetry": 0.05, "Vzz_axis": "at right angles to c"}, "Sn1": {"Vzz_1e21_V_per_m2": 0.96, "asymmetry": 0.04}, "Sn2": {"Vzz_1e21_V_per_m2": 1.09, "asymmetry": 0.03}}}, "ground_state": {"method": "r²SCAN", "program": "dft", "energy_above_hull_meV_per_atom": 6, "magnetic_order": "antiferromagnetic", "kind_of_order_is_decided_in_this_method": false}, "notes_on_the_results": {"notes": ["By Löwdin's projections in the DFT code, Pt2's d orbitals hold 9.08 electrons, and dxy + dx²−y² − (dxz + dyz)/2 − dz² is +0.01, with z along the axis of Vzz; Pt3's d orbitals hold 9.07 electrons, and dxy + dx²−y² − (dxz + dyz)/2 − dz² is +0.01, with z along the axis of Vzz; Pt5's d orbitals hold 9.07 electrons, and dxy + dx²−y² − (dxz + dyz)/2 − dz² is +0.01, with z along the axis of Vzz. These counts move charge from anions to cations, so they compare only between sites with like neighbours, and to about 0.03 electron. A positive imbalance makes Vzz more positive, but uneven p orbitals, which aren't counted, often outweigh it.", "The gradient at Pt1, Pt2, Pt3, Pt4 and Pt5 is what is left of large parts that cancel.", "At Fe, Sn1 and Sn2, a coarser mesh of k-points may change the gradient by up to a quarter, or by 0.04 × 10²¹ V/m² where it is small.", "We haven't compared a gradient at Pt1, Pt2, Pt3, Pt4 and Pt5 with measurement, so the known error doesn't cover it.", "The remaining notes are on the crystal's structure and ground state.", "The magnetic order is undecided, since the lowest states are too close to rank with confidence.", "A non-collinear magnetic order, of which none was calculated, is likely to be lower."]}, "run_times": {"this_property": ["r²SCAN single point with electric field gradients (32 atoms, 200 k-points, spin-polarised): 6.6 min on 16 vCPUs (Intel Xeon).", "r²SCAN single point with electric field gradients on a coarser k-mesh as a check (32 atoms, 112 k-points, spin-polarised): 1.7 min on 16 vCPUs (Intel Xeon).", "r²SCAN single point (32 atoms, 486 k-points, spin-polarised): 15 min on 16 vCPUs (Intel Xeon).", "Together these used 6.3 vCPU-hours."]}}